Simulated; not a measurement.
{"formula": "Ru2Be3", "space_group": "P4/mbm", "property": "relaxed structure and formation energy", "method": {"name": "r²SCAN", "program": "dft", "known_error": "On alloys and other crystals with few anions or none in our tests, it missed measured formation enthalpies by 0.05 eV per atom and volumes by 1.5% on average. Its competing phases and elements may have used any of our builds. Put on one zero, their energies agreed within 0.13 meV per atom in nine of ten, but about one magnetic run in fifty ended in another state."}, "notes": ["A learned potential took the relaxation's first steps, and DFT finished it. No distortion of lower symmetry was looked for, except any that an order of spins or orbitals brings, so the crystal may be unstable against one.", "The hull is built from a list of measured and predicted phases of these elements, in the same method. Most of those were relaxed by a learned potential and then loosely by DFT, which in a few left the potential's cell as it was.", "In our tests the cohesive energies of 22 transition metals missed by 0.4 eV per atom on average, and a compound carries its elements' errors in proportion.", "The states at the Fermi level are averaged over about 0.1 eV.", "A label such as Be1 counts that element's sites, in the structure's order.", "The formation energy is relative to hcp Ru and hcp Be."], "structure": {"cell": {"a": 5.67, "c": 3.089}, "sites": [["Ru", "4g", 0.1761, 0.6761, 0], ["Be", "2b", 0, 0, 0.5], ["Be", "4h", 0.3743, 0.8743, 0.5]], "relaxed_in": "r²SCAN", "before_relaxation": {"source": "a calculated one from the Alexandria database", "space_group": "P4/mbm", "cell": {"a": 5.695, "c": 3.117}, "sites": [["Ru", "4g", 0.1761, 0.6761, 0], ["Be", "2b", 0, 0, 0.5], ["Be", "4h", 0.3743, 0.8743, 0.5]]}}, "values": {"formation_energy_eV_per_atom": -0.425, "energy_above_hull_meV_per_atom": 0, "cohesive_energy_eV_per_atom": 5.22, "band_gap_eV": 0.0, "states_at_fermi_level_per_eV_per_atom": 0.07, "unenhanced_sommerfeld_coefficient_mJ_per_K2_per_mol_of_atoms": 0.17, "density_g_per_cm3": 7.67, "volume_Å3_per_atom": 9.93, "magnetic_order": "none", "dimensions_of_bonding": 3, "is_polar": false, "nearest_neighbours_Å": {"Be–Be": 2.02, "Ru–Be": 2.22}, "neighbours": {"Ru": "10 Be (2 at 2.22, 4 at 2.32 and 4 at 2.60 Å) and 5 Ru (1 at 2.82 and 4 at 2.96 Å)", "Be1": "4 Be at 2.24 Å and 8 Ru at 2.60 Å [distorted cuboctahedron]", "Be2": "3 Be (1 at 2.02 and 2 at 2.24 Å) and 6 Ru (2 at 2.22 and 4 at 2.32 Å)"}, "lowest_mixture_of_other_formulas": [{"formula": "RuBe2", "space_group": "P-62m", "share_of_atoms": 0.9, "formation_energy_eV_per_atom": -0.432, "structure_is_from": "our own calculations"}, {"formula": "Ru", "share_of_atoms": 0.1}], "energy_above_that_mixture_meV_per_atom": -37}, "notes_on_the_results": {"notes": ["Learned potentials relaxed some other structures of this formula and put them higher, and DFT didn't calculate them. The nearest is in space group Ia-3, and is estimated to lie about 540 meV per atom higher.", "The relaxed crystal is itself among the listed phases, one from Alexandria.", "No lower state came from starting with parallel spins.", "It has no gap, as the valence and conduction bands overlap, by at least 0.23 eV."]}, "run_times": {"relaxation_and_ground_state": ["The learned potential PET-MAD, first guess at the structure, which DFT may not use (10 atoms): 17 s on 4 vCPUs (Intel Xeon).", "r²SCAN single point, 5 runs (10 atoms): from 9 s (288 k-points, light settings) to 16 s (792 k-points) on 4 vCPUs (Intel Xeon), summing to 62 s.", "r²SCAN relaxation, 2 runs (10 atoms): 9 s (180 k-points, 7 steps) and 14 s (384 k-points, 4 steps) on 4 vCPUs (Intel Xeon).", "r²SCAN relaxation (10 atoms, 792 k-points, 4 steps): 9 s on 16 vCPUs (Intel Xeon).", "r²SCAN single point with band energies, 2 runs (10 atoms, 448 k-points): 5 s (bands at 213 k-points) and 12 s (bands at 663 k-points) on 16 vCPUs (Intel Xeon).", "r²SCAN single point with band energies, 2 runs (10 atoms, 448 k-points): 7 s (bands at 10 k-points) and 10 s (bands at 7 k-points) on 4 vCPUs (Intel Xeon).", "Together these used 15 vCPU-minutes."]}}